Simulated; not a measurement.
{"formula": "Li2P2S6", "space_group": "C2/m", "property": "phonon spectrum", "method": {"name": "harmonic phonons by finite displacements in r²SCAN", "program": "Our DFT code for the forces and phonopy 4.13 for the interpolation, with our own scripts for the force constants and sums", "known_error": "In our tests of r²SCAN, 11 of 136 crystals with a measured structure had an imaginary mode, and in 7 crystals whose lowest mode was at 20i to 73i cm⁻¹, VASP's lay within 9 cm⁻¹ of it."}, "notes": ["The LO–TO splitting is from Born charges and ε∞ found by perturbation theory in our DFT code with r²SCAN.", "The optical frequencies at Γ are without the shift of the longitudinal modes.", "The zone's boundary is listed only where a wave doubles the cell.", "A negative frequency is an imaginary one.", "Wavevectors q are in the reciprocal axes of the conventional cell.", "The remaining notes are on the crystal's structure and ground state.", "The gap in r²SCAN is typically 20 to 30% too narrow, by our tests."], "caution": "Some of these results are doubtful; see the notes after them.", "structure": {"cell": {"a": 11.231, "b": 7.065, "c": 6.61, "beta": 125.88}, "sites": [["Li", "4g", 0, 0.2423, 0], ["P", "4i", 0.1519, 0, 0.5769], ["S", "4h", 0, 0.2205, 0.5], ["S", "4i", 0.1943, 0, 0.3226], ["S", "4i", 0.3199, 0, 0.9344]], "relaxed_in": "r²SCAN", "starting_structure": "a measured one from the Crystallography Open Database"}, "values": {"has_imaginary_modes": true, "most_imaginary_frequency_cm-1": -16, "most_imaginary_at": "q = (1/4, 0, 0)", "highest_frequency_cm-1": 670, "optical_frequencies_at_gamma_cm-1": [29, 56, 98, 115, 149, 167, 169, 173, 177, 190, 209, 217, 223, 260, 274, 276, 279, 296, 317, 371, 392, 417, 512, 536, 585, 633, 644], "highest_longitudinal_frequency_at_gamma_cm-1": 670, "frequencies_at_zone_boundary_cm-1": {"q = (1, 0, 0)": [-15, 35, 65, 89, 94, 94, 98, 121, 141, 146, 183, 192, 211, 215, 220, 252, 255, 262, 276, 290, 300, 342, 370, 402, 416, 523, 548, 601, 625, 654], "q = (1/2, 1/2, 1/2)": [39, 48, 63, 72, 81, 96, 111, 143, 154, 164, 173, 192, 197, 213, 234, 245, 255, 263, 274, 302, 305, 311, 371, 392, 415, 529, 531, 590, 644, 650], "q = (1, 0, 1/2)": [42, 46, 52, 73, 94, 98, 100, 127, 138, 173, 191, 197, 206, 209, 211, 226, 258, 263, 277, 288, 304, 321, 371, 391, 419, 537, 549, 596, 644, 648], "q = (0, 0, 1/2)": [45, 48, 71, 88, 100, 110, 117, 123, 134, 166, 166, 180, 212, 238, 240, 252, 252, 257, 274, 279, 310, 328, 370, 397, 414, 525, 527, 590, 643, 667], "q = (1/2, 1/2, 0)": [50, 56, 57, 60, 82, 102, 102, 116, 146, 172, 178, 187, 200, 208, 227, 241, 248, 272, 281, 294, 296, 324, 370, 398, 415, 519, 547, 589, 635, 646]}, "dispersion_cm-1": {"(ζ, 0, 0)": {"ζ = 0": [0, 0, 0, 29, 56, 98, 115, 149, 168, 169, 173, 177, 190, 209, 219, 223, 262, 276, 279, 296, 308, 317, 371, 399, 417, 536, 565, 585, 640, 644], "ζ = 1/3*": [-20, 30, 48, 58, 75, 98, 112, 132, 141, 173, 177, 184, 198, 205, 227, 227, 256, 271, 278, 297, 301, 323, 371, 401, 417, 533, 556, 594, 637, 648], "ζ = 1/2*": [-19, 46, 54, 74, 91, 98, 103, 122, 136, 168, 181, 187, 201, 204, 234, 235, 252, 266, 277, 296, 298, 329, 371, 402, 417, 530, 552, 598, 634, 651], "ζ = 1": [-15, 35, 65, 89, 94, 94, 98, 121, 141, 146, 183, 192, 211, 215, 220, 252, 255, 262, 276, 290, 300, 342, 370, 402, 416, 523, 548, 601, 625, 654]}, "(0, ζ, 0)": {"ζ = 0": [0, 0, 0, 29, 56, 98, 115, 149, 167, 171, 173, 177, 190, 209, 217, 223, 260, 274, 279, 296, 317, 317, 371, 392, 417, 512, 543, 585, 633, 644], "ζ = 1/4*": [-20, 20, 43, 52, 54, 98, 110, 148, 158, 162, 181, 183, 191, 210, 217, 228, 259, 269, 284, 294, 309, 324, 370, 395, 416, 514, 540, 586, 631, 644], "ζ = 1/2*": [-17, 35, 58, 74, 81, 88, 101, 141, 146, 153, 188, 188, 196, 211, 217, 239, 255, 270, 287, 288, 302, 331, 369, 398, 415, 524, 533, 590, 629, 647], "ζ = 1": [-15, 35, 65, 89, 94, 94, 98, 121, 141, 146, 183, 192, 211, 215, 220, 252, 255, 262, 276, 290, 300, 342, 370, 402, 416, 523, 548, 601, 625, 654]}, "(0, 0, ζ)": {"ζ = 0": [0, 0, 0, 29, 63, 98, 115, 149, 169, 173, 175, 177, 190, 209, 223, 231, 264, 276, 279, 296, 310, 317, 371, 394, 417, 516, 536, 585, 644, 670], "ζ = 1/24*": [-3, 7, 12, 31, 63, 98, 115, 149, 168, 171, 176, 177, 191, 210, 224, 231, 264, 276, 279, 295, 310, 317, 371, 394, 417, 516, 535, 585, 644, 670], "ζ = 1/4*": [25, 30, 55, 63, 80, 105, 113, 141, 153, 164, 173, 179, 202, 227, 233, 234, 258, 272, 275, 284, 311, 325, 370, 396, 416, 521, 530, 589, 643, 668], "ζ = 1/2": [45, 48, 71, 88, 100, 110, 117, 123, 134, 166, 166, 180, 212, 238, 240, 252, 252, 257, 274, 279, 310, 328, 370, 397, 414, 525, 527, 590, 643, 667]}}, "density_of_states": {"bin_width_cm-1": 40, "percent_of_modes": [3, 11, 10, 7, 10, 10, 11, 9, 2, 6, 4, 0, 0, 6, 3, 2, 5], "percent_imaginary": 0.3}, "mean_frequency_cm-1": null, "zero_point_energy_meV_per_atom": null, "vibrational_entropy_J_per_K_mol_atoms": null, "isochoric_heat_capacity_J_per_K_mol_atoms": null}, "ground_state": {"method": "r²SCAN", "program": "our DFT code", "energy_above_hull_meV_per_atom": 16, "magnetic_order": "none"}, "notes_on_the_results": {"notes": ["The force constants are from frozen waves at 6 distinct wavevectors, on a superlattice that is at least 13 Å across. One more wave was calculated, where the interpolation was imaginary. 3 further waves were calculated apart, and the interpolation doesn't use them.", "There are imaginary modes at 4 of the 10 wavevectors that were calculated. The lowest calculated mode is 16i cm⁻¹ at q = (1/4, 0, 0). It has 70% of its kinetic energy on S, 17% on P and 13% on Li, and moves the atoms mostly along b. Li moves furthest. So the crystal would probably distort at 0 K, unless zero-point motion prevents it. Heat can make such a structure stable, which harmonic phonons can't show.", "The sums over the modes don't count as values, since they need every mode to be real. With every imaginary mode, which is 0.3% of all, taken as a real one of the same size, the sums over the zone give a mean frequency of 268 cm⁻¹, a zero-point energy of 49.8 meV per atom, and at 298 K an entropy of 27.3 and a heat capacity of 21.1 J/(K·mol of atoms). The lowest gap in the spectrum runs from 342 to 369 cm⁻¹.", "The dispersion's lines are in the reciprocal axes of the conventional cell, and run from Γ up to the wave that doubles the primitive cell. A point with * is interpolated, which is least sure for the lowest branches, and can make a real mode imaginary. At ζ = 0 the longitudinal modes have their shift for that direction. A mode with * that lies below the lowest calculated one may be the interpolation's own error. Here the interpolation may well make the lowest modes too soft."]}, "run_times": {"this_property": ["Our DFT code, r²SCAN single point, 25 runs (10 atoms): from 12 s (135 k-points) to 30 s (144 k-points) on 4 vCPUs (AMD EPYC), summing to 8.0 min.", "Our DFT code, r²SCAN single point, 114 runs: from 6 s (20 atoms, 64 k-points) to 50 s (80 atoms, 25 k-points) on 16 vCPUs (AMD EPYC), summing to 30 min.", "Our DFT code, r²SCAN DFPT permittivity and Born charges with their ground state (10 atoms, 4×4×4 k-mesh, further k-points of its own for the field's response): 11 s on 16 vCPUs (AMD EPYC).", "phonopy, phonon spectrum and thermal properties from given force constants (10 atoms): 3 s on 4 vCPUs (Intel Xeon).", "phonopy, phonon density of states from given force constants (10 atoms): 2 s on 4 vCPUs (Intel Xeon).", "phonopy, phonon dispersion from given force constants (10 atoms): 1 s on 4 vCPUs (Intel Xeon).", "Together these used 8.6 vCPU-hours."]}}